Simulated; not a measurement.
{"series": "Si3H8* + Cl* → SiH3SiH2SiH2* + HCl* on C54-TiSi₂(111)", "what_changes": "the layer that covers the face", "about": "These values are gathered from the members' own records, and the series may have further members that aren't given here. A pair of members is compared in the methods that have both. The methods disagree on it if two put it in opposite orders, each by more than any stated margin, and it's otherwise too close to tell if one is within that margin. Signs are counted likewise. A percentage is null where the mean size is within the margin. Agreement between methods doesn't show that they're right.", "quantities": [{"quantity": "the top above the reactants, in eV", "methods_and_checks": ["Plane-wave PAW DFT. rev-vdW-DF2 made the structures and vibrations, from starts that learned potentials proposed, and r²SCAN+rVV10, optB88-vdW and RPBE are single points on those structures. optB88-vdW is close kin to rev-vdW-DF2, so their agreement shows little. RPBE has no dispersion, so it binds large fragments too weakly, to the slab and to each other. A star marks what is adsorbed. Energies are electronic, with no zero-point energy unless they say so. PET-MAD ran with D3 dispersion. A covered cell keeps its whole layer, and no barrier to getting through that is counted. Against 15 barriers of small molecules on Ru, Rh, Ir and NiAl, derived from measurements (three are those of functionals that match molecular beams, one of them RPBE), the mean absolute error was 0.41 eV (46% of the mean size) in rev-vdW-DF2, 0.50 (55%) in r²SCAN+rVV10, 0.35 (39%) in optB88-vdW and 0.16 (18%) in RPBE. On average rev-vdW-DF2 put the 7 from the gas 0.56 eV (77%) too low, the 5 splittings on the surface 0.29 eV (31%) too low and the 3 recombinations 0.28 eV (22%) too high. In rev-vdW-DF2, 29 differences between them of over 0.2 eV (0.87 on average) were 58% off, and 86% had the right sign. So rev-vdW-DF2 missed our pass mark (0.2 eV and 25%, with differences under 50% off and 85% right in sign). RPBE met it. Trends between faces are barely tested. No measured case had a halogen, a precursor or a large ligand, or was on Mo or a silicide. That check is of clean faces. Among spectators only two values were checked, water's binding among O on Ru and CO's barrier to burning among O on Rh (with 0.44 of a layer, against the measured 0.5), and the mean absolute error was 0.18 eV (20% of the mean size) in rev-vdW-DF2, 0.33 (37%) in r²SCAN+rVV10, 0.18 (21%) in optB88-vdW and 0.27 (30%) in RPBE. These are too few for a pass."], "members": [{"member": "none", "rev-vdW-DF2": 1.18, "r²SCAN+rVV10": 1.35, "optB88-vdW": 1.21, "RPBE": 1.12}, {"member": "Cl*, 14 in the cell, or 10.3 a nm²", "note": "Its own record lists doubts. ", "rev-vdW-DF2": 3.0, "r²SCAN+rVV10": 3.38, "optB88-vdW": 2.95, "RPBE": 3.58}], "agreement": {"margin": 0.05, "all methods but RPBE": {"on_each_member's_sign": {"agree": 2, "disagree": 0}, "on_each_pair's_order": {"agree": 1, "disagree": 0}}, "all methods": {"on_each_member's_sign": {"agree": 2, "disagree": 0}, "on_each_pair's_order": {"agree": 1, "disagree": 0}}, "r²SCAN+rVV10 against rev-vdW-DF2": {"on_each_member's_sign": {"agree": 2, "disagree": 0}, "on_each_pair's_order": {"agree": 1, "disagree": 0}, "mean_difference": 0.275, "mean_absolute_difference_as_percent_of_the_mean_size": 13.2, "mean_absolute_difference_in_changes_between_members_as_percent_of_their_mean_size": 11.5}, "optB88-vdW against rev-vdW-DF2": {"on_each_member's_sign": {"agree": 2, "disagree": 0}, "on_each_pair's_order": {"agree": 1, "disagree": 0}, "mean_difference": -0.01, "mean_absolute_difference_as_percent_of_the_mean_size": 1.9, "mean_absolute_difference_in_changes_between_members_as_percent_of_their_mean_size": 4.4}, "RPBE against rev-vdW-DF2": {"on_each_member's_sign": {"agree": 2, "disagree": 0}, "on_each_pair's_order": {"agree": 1, "disagree": 0}, "mean_difference": 0.26, "mean_absolute_difference_as_percent_of_the_mean_size": 15.3, "mean_absolute_difference_in_changes_between_members_as_percent_of_their_mean_size": 35.2}}}]}